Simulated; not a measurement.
{"film": "Ni", "face": "Ni(111)", "precursor": "Ni(dmap)2", "co_reactants": ["B2H6"], "abbreviations": {"Hdmap": "1-dimethylamino-2-propanol, C5H13NO", "dmap": "1-dimethylamino-2-propoxide, C5H12NO"}, "about": "A calculated cycle of thermal atomic layer deposition (ALD), in growth on one face of the film itself, so it says nothing of nucleation on another material. Its values are calculated, and use a measurement only where they say so. The precursor and the process may never have been tried, and volatility wasn't calculated. * marks an adsorbed species, (g) a gas and (s) a solid. Formulas show which atoms are joined, and no multiple bonds.", "caveat": "In rev-vdW-DF2's tests of this slab with Cl, CO and an adatom, a finer k-mesh than the energies' moved an energy of adsorption by up to 0.01 eV (0.8%), a wider cell (where the site was the same) by 0.007 eV (0.4%), and more held layers by 0.01 eV (0.6%), where the percentages are of those energies' mean size. r²SCAN+rVV10 makes the clean slab a stronger magnet than rev-vdW-DF2 does (0.81 μB an atom against 0.65), and can stand apart on it: counted from CH₄ and H₂, it puts a C atom 0.48 eV higher, against at most 0.13 on the pure metals without spin.", "series": ["Thermal ALD on Ni(111) with B2H6, in which the metal's precursor changes", "Thermal ALD on Ni(111) from Ni(dmap)2, in which the co-reactant changes", "Thermal ALD from Ni(dmap)2 and B2H6, in which the film or its face changes"], "conditions": "Ni(dmap)2 at 10 Pa for 2 s, then B2H6 at 100 Pa for 10 s, each followed by 5 s in vacuum. Single BH3 units are in equilibrium with larger molecules, which are taken to land as such units with no barrier.", "method": {"slab": "The slab was cut from the crystal at rev-vdW-DF2's lattice (a = 3.497 Å), and is 6.1 Å thick, with its lowest 50% of atoms held. It's a magnet in rev-vdW-DF2, with up to 0.7 μB on an atom, and the learned potentials that proposed its structures take no spin.", "dft": "Plane-wave PAW DFT in our DFT code. Each adsorbed fragment and each step was calculated alone on a slab about 11 to 14 Å wide. Learned potentials proposed poses and paths, and rev-vdW-DF2 gave the structures and the adsorbates' harmonic vibrations. r²SCAN+rVV10, optB88-vdW and RPBE are single points on those. optB88-vdW is close kin to rev-vdW-DF2, so their agreement shows little. RPBE has no dispersion, and can leave a molecule unbound on those structures, which acts as a false barrier to its landing, so its kinetics means little for bulky precursors.", "network": "The steps were listed by rule: the loss of each ligand, the scissions of small fragments, chosen transfers of H and of ligands, and the ways to volatile products. A step outside that list may be faster. A metal complex or silane that any of our cycles doses is taken only in the pose in which it lands, even where a step makes it on the face. Some have a form that is lower by 0.2 to about 2 eV, so such a step can be far too slow. A larger ligand breaks down only by the one or two routes that a rough search with the learned potential PET-MAD found easiest, and takes H in one order. That choice matters: for one Ru precursor, adding other cycles' carbon fragments cut the growth 7 to 600 times, and the precursor's own deposition thousands of times.", "rates": "Harmonic transition-state theory, on the adsorbates' own modes less a saddle's lowest, with those under 50 cm⁻¹ raised to that, and ideal gases with their full entropy. There's no tunnelling, and equivalent paths count once. Diffusion and a molecule's landing in its adsorbed state are assumed to have no barrier. An atom joins or leaves a solid, with no barrier, as a bare adatom. On a flat face a lone one usually lies well above the solid, so the last ligand may leave more easily at a real step or island. A metal atom can also do so with one of the face's O, as at a kink, and in a further run with one halogen. Either can give etching, which may or may not be real. Where DFT's layers of a compound film's own elements, or of Al or Zn, gather into islands, atoms also pass straight between those and the solids, which can speed etching as well as growth, though a step's values are a lone adatom's. Other atoms first have to leave theirs.", "simulation": "Our own mean-field rate equations, with 15 sites a nm² and nothing fitted to measurements, ran from the clean face for up to 100 cycles. Residues can go on building up for thousands, so even a growth that isn't marked as still changing may later fall, or stop. By-products never return, one with a metal, Si or B but no C or H leaves no faster than its vapour pressure in that functional allows (where it isn't also a reactant, and the calculated solids and 100 Pa of O2 can make it up; RPBE's is often many powers of ten above the others', and can give false etching), and the face keeps its structure. In a cycle, residues stay on top and block the face, and a solid that their chemical potentials favour is only noted. The precursor was also run by itself, on the steps that all its cycles on this face share, and once more with its metal's carbides, nitrides, oxides and phosphides free to grow and one atomic layer of the film within reach. Any carbon of its own can also become graphite, with no barrier, in a third such run, and in no other. In those three its own O, and its N except on a nitride, are crowded as its other fragments are. No other solid has a surface of its own, so the model can miss the growth of an oxide that ends a real window. The cycles ended sooner only where they repeated exactly, or were very slow to integrate. Any others are marked as still changing if their deposit varied by over 5% plus 0.005 atoms a nm² in the last 30, unless they swing. A swing's mean can depend on the time steps. Si or B that nothing takes up stays adsorbed, so its dose limits itself by assumption. Bare foreign adatoms that are under 1e-20 a site name no solid, unless the face also holds islands of them, or bare carbon chains.", "crowding": "A fragment's binding weakens as in DFT's layers of it, or of one with the same two or more atoms other than H, and steeply beyond the densest, which a small cell can make too sharp for a large ligand. Any other, and NH3, is raised by the layer's spreading pressure times its van der Waals footprint, and if it's volatile by at most its binding. Any attraction in DFT's layers is left out, unless single atoms gather into islands. A gas with a calculated vapour pressure counts as volatile above 1e-4 Pa, a sharp switch that can itself start or stop the growth. Only this cycle's own layers lend their curves, so another cycle on this face may crowd the same fragment differently. A molecule that may lie on top of the layer takes almost no room, so one that evaporates slowly can pile up past a layer. A metal complex's saddle is raised as its reactants are, and any other by the mean of its two sides. There are no hydrogen bonds between unlike species, so NH3 and H2O are hindered too much. In 5678 of our rev-vdW-DF2 calculations of a fragment or a saddle in a layer of another, made after this rule was chosen, the mean rise was 0.52 eV, and 0.80 eV by this rule, whose mean error was 0.50 eV (77% of the rises' mean size). 40% of those layers were of O, CO, Cl or F, and 75% on pure metals. A full layer can jam, since a step's products need their whole size in it, which can give a false lack of growth. Growth can be very sensitive to those sizes: making one residue 7% smaller cut one cycle's a hundredfold, and giving fragments that differ only in H their own sizes, in place of one, moved some onsets by over 200 K, in several functionals alike. The model also assumes that H crowds only H, that bare metal atoms crowd only each other, that a co-reactant's own O, N, halogen, Si, B, Al or Zn species crowd only each other (but for O beside a halide or oxide precursor), and that all the rest crowd each other. In DFT's layers those groups do crowd each other. The assumption stands in for a real layer's defects and for reactions on top of it, so the groups' amounts can add up to more than a real face holds. One further run has a single group. Where a layer was calculated in two cells, and its lone fragment binds more strongly in the wider one than in the narrower, that gain is left out, as is any smaller repulsion. B with one or two H or halogens and no layer of its own is assumed to be crowded as B is, since by its footprint a full layer of B could never leave."}, "checks_against_measurements": ["This model missed our pass mark against published processes (70% of each outcome right, and temperatures within 50 K, better than guessing their median and 75% in order). So did an earlier version, whose cases guided its changes. It ran at its own doses, on flat faces, and is fitted to no case, but wasn't built blind to any. Growth counted, self-limited or not, at any temperature that the paper tried, unless one foreign solid stayed favoured. The figures are rev-vdW-DF2's. Its new cases are too few for a pass. Of 6 processes that grew the metal, it grew it in 3, but all of those are just old cases with one more dose. In 6 that grew an oxide or a nitride, it grew no metal, but nothing else either. For 7 precursors, its temperatures of decomposition were a mean 219 K from the published ones (42% of the absolute temperature; +162 K with its sign), or 120 K (23%; +40 K) if their carbon can become graphite, against 85 K for guessing their median. Many of the published ones are only upper bounds, and one is disputed. On the old cases, which are no test of the changes, it grew the metal in 19 of the 24 that did (RPBE in 4, and rev-vdW-DF2 in 2 if every adsorbate crowds every other), and wrongly in 3 of the 11 that didn't. It was off by 78 K (16%; +58 K) in 18 lowest reported temperatures of growth, against 47 K for guessing, and by 267 K (50%; +255 K) in 8 of decomposition, or 126 K (24%; +37 K) with graphite, against 86 K. Temperatures outside 50 to 650 °C count as those ends, and without graphite 9 of the 15 precursors didn't decompose below 650 °C. Most of the processes that grew the metal burn the ligands of Ru, Rh or Ir, and none confirms the model's growth from a chloride, or of a silicide or an aluminide.", "The model also missed our pass mark on published processes for Co, Cu, Ni, Pt, W and four nitrides, with no silicide or aluminide among them. They were listed beforehand, but the model was then changed after runs on closely related cycles, and a few weren't calculated. In rev-vdW-DF2 it grew the metal in 13 of 15 that did (7 if every adsorbate crowds every other, and 4 in RPBE), though two of those were only a Cu precursor's own decomposition. The count stayed at 13 until more of nitrogen's steps were added, which made it 14, but that came after these results had been seen, so the gain is no test. It grew the metal in just 2 of 12 more that had been set aside as poorer tests. It grew a conducting nitride in 2 of 10 that did, and only from 450 °C. Of 28 that gave an oxide, another nitride or nothing, it wrongly grew the conductor in 11 (4 with that crowding), and nothing in 14. With O₂ or O₃ as the only co-reactant, all 12 processes of Co, Cu, Ni and W really gave oxides, but it gave the metal in 7. It was off by a mean 122 K (23% of the absolute temperature; +89 K with its sign) in 11 lowest reported temperatures of growth, most of all on the nitrides, against 79 K for guessing their median. In 11 temperatures of decomposition, many only bounds and none on Cu or Ni, it was off by 264 K (51%; +264 K), or 135 K (26%; +84 K) with graphite, against 66 K. Those figures count as 650 °C the 2 that didn't grow below that, and the 7 that didn't decompose (1 with graphite).", "Against the tabulated enthalpies of 26 whole reactions of 12 precursors (halides, carbonyls and RuO₄), for each molecule of precursor, the mean absolute error was 1.57 eV (47% of the mean size) in rev-vdW-DF2, 1.59 (47%) in r²SCAN+rVV10, 1.94 (57%) in optB88-vdW and 1.76 (52%) in RPBE. Every one was too far uphill in every method, so the methods' spread doesn't show this error. VASP repeated three of them in all but RPBE, and was a further 0.05 to 0.36 eV uphill (2% to 13% of the error). In rev-vdW-DF2, 93 differences between them of over 0.3 eV (5.1 on average) were 15% off, and 95% had the right sign. So rev-vdW-DF2 missed our pass mark (0.5 eV and 15%). For 3 that burn two precursors' ligands, the mean absolute error was 5.53 eV (8.9% of the mean size) in rev-vdW-DF2, 4.46 (7.1%) in r²SCAN+rVV10, 5.67 (9.1%) in optB88-vdW and 4.88 (7.8%) in RPBE. So rev-vdW-DF2 missed our pass mark (the same).", "Against 15 barriers of small molecules on Ru, Rh, Ir and NiAl, derived from measurements (three are those of functionals that match molecular beams, one of them RPBE), the mean absolute error was 0.41 eV (46% of the mean size) in rev-vdW-DF2, 0.50 (55%) in r²SCAN+rVV10, 0.35 (39%) in optB88-vdW and 0.16 (18%) in RPBE. On average rev-vdW-DF2 put the 7 from the gas 0.56 eV (77%) too low, the 5 splittings on the surface 0.29 eV (31%) too low and the 3 recombinations 0.28 eV (22%) too high. In rev-vdW-DF2, 29 differences between them of over 0.2 eV (0.87 on average) were 58% off, and 86% had the right sign. So rev-vdW-DF2 missed our pass mark (0.2 eV and 25%, with differences under 50% off and 85% right in sign). RPBE met it. Trends between faces are barely tested. No measured case had a halogen, a precursor or a large ligand, or was on Mo or a silicide.", "Against 9 binding energies of H, O and small molecules on Ru, Rh and Ir, derived from measurements, the mean absolute error was 0.33 eV (29% of the mean size) in rev-vdW-DF2, 0.49 (43%) in r²SCAN+rVV10, 0.33 (29%) in optB88-vdW and 0.29 (25%) in RPBE. In rev-vdW-DF2, all of them were too strong. RPBE's error is mostly that of NH₃ and two alkanes, which it binds too weakly or not at all. In rev-vdW-DF2, 7 differences between them of over 0.2 eV (0.61 on average) were 25% off, and 100% had the right sign. So rev-vdW-DF2 missed our pass mark (0.2 eV and 25%, with differences under 50% off and 85% right in sign). Trends between faces are barely tested. No measured case had a halogen, a precursor or a large ligand, or was on Mo or a compound."], "this_network": {"fragments": 82, "steps": {"with a saddle": 126, "with no saddle on their lowest proposed path": 2}, "layers": 19}, "how_steps_are_given": "Each functional's list is the reaction energy and the barrier (electronic, in eV), and log10 of the rate constant per second at 200, 300 and 400 °C. All are for the bare face, and count from reactants that lie apart, so crowding changes them. A rate is the constant times each reactant's coverage, and a landing's is for one site at its dose's pressure. The bonds and the prefactor are rev-vdW-DF2's, and the prefactor goes with the electronic barrier at 300 °C. The lists of fastest steps rank only scissions, chosen transfers and desorption, and not additions or most other reverse steps, which may be faster.", "cycle": {"simulation": "rev-vdW-DF2's at 400 °C", "outcome": "no growth of Ni, with solid B favoured; the precursor by itself deposits more if its residues can form Ni3C (which is unstable to its elements at 300 °C, and so stands for an impure film)", "route": "A closed route for one unit of film, which doesn't run at any useful rate. It's pieced together from the commonest steps in any of that simulation's cycles, with a preference for taking up a co-reactant and for ordinary by-products.", "net": {"reaction": "Ni(dmap)2(g) + 2 BH3(g) → Ni(s) + 2 BH2OCH(CH2N(CH3)2)(CH3)(g) + H2(g)", "electronic energy, and free energy at 200, 300 and 400 °C with each gas at 1 bar, in eV": {"rev-vdW-DF2": [-4.59, -4.42, -4.41, -4.39], "r²SCAN+rVV10": [-4.49, -4.32, -4.31, -4.29], "optB88-vdW": [-4.37, -4.2, -4.18, -4.17], "RPBE": [-4.36, -4.19, -4.18, -4.16]}, "agreement": "The functionals agree on the sign at 300 °C, where they differ by up to 0.23 eV, or 5% of its mean size.", "by_other_methods": {"about": "Enthalpy at 298 K, partly from measurement. The gases and the solid's free atoms are in each method, in Gaussians, with rev-vdW-DF2's vibrations. The atoms condense by their elements' measured enthalpies of sublimation (CRC Handbook, 2000), and a compound forms from its elements in rev-vdW-DF2. It has no spin–orbit coupling, whose lowering of a heavy atom would put deposition further downhill. No rate or simulation uses it. Against the tabulated enthalpies of 12 reductions of gaseous halides and oxides by H₂, the mean absolute error was 0.46 eV (20% of the mean size) in ωB97M-V, 0.55 (23%) in ωB97M(2) and 0.35 (15%) in CCSD(T). So ωB97M-V missed our pass mark (0.5 eV and 15%). On the 26 reactions by which the slabs' methods were checked, the mean absolute error was 0.72 eV (21% of the mean size) in ωB97M-V, 0.85 (25%) in ωB97M(2) and 0.32 (9.4%) in CCSD(T). On the 3 that burn ligands, the mean absolute error was 1.68 eV (2.7% of the mean size) in ωB97M-V, 1.68 (2.7%) in ωB97M(2) and 0.32 (2.1%) in CCSD(T) (on the 1 that gave a value). No scored case had Rh or Ir. The double hybrid ωB97M(2) can break down on Ni and Co complexes: it gives 4.0 eV for Ni(CO)4 → Ni + 4 CO, over twice CCSD(T)'s 1.9. No scored case had Co.", "enthalpy_at_25_°C_eV": {"CCSD(T)": -3.87, "ωB97M-V": -4.59, "ωB97M(2)": -3.68}}}, "doses": [{"dose": "Ni(dmap)2", "sum": "Ni(dmap)2(g) + 4 CHC* + 2 B* → Ni(s) + 2 BH2OCH(CH2N(CH3)2)(CH3)(g) + 4 C2*", "steps": [{"step": "Ni(dmap)2(g) → Ni(dmap)2*", "rev-vdW-DF2": [-2.28, 0.0, 3.7, 3.7, 3.6], "r²SCAN+rVV10": [-2.98, 0.0, 3.7, 3.7, 3.6], "optB88-vdW": [-2.53, 0.0, 3.7, 3.7, 3.6], "RPBE": [0.22, 0.22, -3.9, -3.4, -3.0]}, {"step": "Ni(dmap)2* → Ni(dmap)* + dmap*", "note": "Its top is the highest of several saddles.", "rev-vdW-DF2": [-0.45, 0.83, 4.1, 5.7, 6.8], "r²SCAN+rVV10": [-0.58, 0.71, 5.4, 6.7, 7.7], "optB88-vdW": [-0.4, 0.82, 4.2, 5.8, 6.8], "RPBE": [-0.57, 0.77, 4.7, 6.2, 7.2], "bonds_at_the_saddle": "Ni–N 2.22 Å", "log10_prefactor": 13.0}, {"step": "Ni(dmap)* → Ni* + dmap*", "note": "Its lowest proposed path had no saddle. Any further barrier is the height of a pose on that path over the lowest one.", "rev-vdW-DF2": [0.31, 6.1, 7.0, 7.7], "r²SCAN+rVV10": [0.21, 0.36, 8.0, 8.6, 9.0], "optB88-vdW": [0.31, 0.56, 5.9, 6.9, 7.6], "RPBE": [0.78, 1.17, -0.6, 1.5, 3.0], "log10_prefactor": 11.8}, {"step": "CHC* → C2* + H*", "times": "4", "rev-vdW-DF2": [0.51, 1.3, 1.0, 3.1, 4.7], "r²SCAN+rVV10": [0.42, 1.28, 1.2, 3.3, 4.8], "optB88-vdW": [0.53, 1.35, 0.4, 2.6, 4.2], "RPBE": [0.57, 1.35, 0.4, 2.7, 4.3], "bonds_at_the_saddle": "C–H 1.46 Å", "log10_prefactor": 14.5}, {"step": "B* + H* → BH*", "times": "2", "rev-vdW-DF2": [-0.35, 0.45, 9.6, 10.4, 11.0], "r²SCAN+rVV10": [-0.3, 0.43, 9.8, 10.5, 11.1], "optB88-vdW": [-0.42, 0.46, 9.5, 10.3, 10.9], "RPBE": [-0.51, 0.42, 9.9, 10.7, 11.2], "bonds_at_the_saddle": "B–H 1.38 Å", "log10_prefactor": 14.4}, {"step": "BH* + H* → BH2*", "times": "2", "rev-vdW-DF2": [0.22, 0.35, 9.9, 10.5, 11.0], "r²SCAN+rVV10": [0.12, 0.31, 10.3, 10.9, 11.3], "optB88-vdW": [0.21, 0.37, 9.7, 10.4, 10.9], "RPBE": [0.16, 0.31, 10.4, 10.9, 11.3], "bonds_at_the_saddle": "B–H 1.54 Å", "log10_prefactor": 13.6}, {"step": "dmap* + BH2* → BH2OCH(CH2N(CH3)2)(CH3)*", "times": "2", "rev-vdW-DF2": [-0.41, 0.66, 5.5, 6.7, 7.6], "r²SCAN+rVV10": [-0.16, 0.73, 4.8, 6.1, 7.1], "optB88-vdW": [-0.37, 0.65, 5.6, 6.8, 7.7], "RPBE": [-0.53, 0.74, 4.7, 6.0, 7.0], "bonds_at_the_saddle": "B–O 2.06 Å", "log10_prefactor": 12.5}, {"step": "BH2OCH(CH2N(CH3)2)(CH3)* → BH2OCH(CH2N(CH3)2)(CH3)(g)", "times": "2", "rev-vdW-DF2": [1.73, 1.73, -0.9, 2.4, 4.6], "r²SCAN+rVV10": [2.09, 2.09, -4.7, -0.8, 1.9], "optB88-vdW": [1.72, 1.72, -0.9, 2.4, 4.7], "RPBE": [0.0, 0.0, 13.0, 13.1, 13.1], "log10_prefactor": 17.6}, {"step": "Ni* → Ni(s)", "reaction_energy_eV": {"rev-vdW-DF2": -1.17, "r²SCAN+rVV10": -1.26, "optB88-vdW": -1.11, "RPBE": -1.05}}]}, {"dose": "B2H6", "sum": "2 BH3(g) + 4 C2* → H2(g) + 4 CHC* + 2 B*", "steps": [{"step": "BH3(g) → BH3*", "times": "2", "rev-vdW-DF2": [-2.28, 0.0, 0.8, 2.4, 3.6], "r²SCAN+rVV10": [-2.55, 0.0, 0.1, 1.9, 3.2], "optB88-vdW": [-2.11, 0.0, 1.4, 2.9, 4.0], "RPBE": [-1.65, 0.0, 1.3, 2.9, 4.0]}, {"step": "BH3* → BH2* + H*", "times": "2", "rev-vdW-DF2": [-0.07, 0.24, 11.6, 11.9, 12.2], "r²SCAN+rVV10": [0.09, 0.36, 10.3, 10.9, 11.3], "optB88-vdW": [-0.06, 0.26, 11.3, 11.7, 12.0], "RPBE": [-0.08, 0.2, 11.9, 12.2, 12.5], "bonds_at_the_saddle": "B–H 1.63 Å", "log10_prefactor": 14.0}, {"step": "BH2* → BH* + H*", "times": "2", "rev-vdW-DF2": [-0.22, 0.13, 12.4, 12.6, 12.7], "r²SCAN+rVV10": [-0.12, 0.18, 11.8, 12.1, 12.3], "optB88-vdW": [-0.21, 0.15, 12.2, 12.4, 12.5], "RPBE": [-0.16, 0.15, 12.2, 12.4, 12.6], "bonds_at_the_saddle": "B–H 1.54 Å", "log10_prefactor": 13.7}, {"step": "BH* → B* + H*", "times": "2", "rev-vdW-DF2": [0.35, 0.8, 5.9, 7.3, 8.2], "r²SCAN+rVV10": [0.3, 0.74, 6.6, 7.8, 8.7], "optB88-vdW": [0.42, 0.88, 5.0, 6.5, 7.6], "RPBE": [0.51, 0.93, 4.5, 6.1, 7.2], "bonds_at_the_saddle": "B–H 1.38 Å", "log10_prefactor": 14.3}, {"step": "C2* + H* → CHC*", "times": "4", "rev-vdW-DF2": [-0.51, 0.79, 5.5, 6.9, 7.9], "r²SCAN+rVV10": [-0.42, 0.86, 4.7, 6.3, 7.4], "optB88-vdW": [-0.53, 0.82, 5.1, 6.6, 7.6], "RPBE": [-0.57, 0.78, 5.6, 7.0, 7.9], "bonds_at_the_saddle": "C–H 1.46 Å", "log10_prefactor": 13.8}, {"step": "2 H* → H2*, with no saddle by assumption", "note": "Many starts of H2* fell apart as they relaxed on the learned potential PET-MAD, so the simulation lets it split and rejoin with no saddle, beside any path that has one. DFT didn't test that.", "reaction_energy_eV": {"rev-vdW-DF2": 0.82, "r²SCAN+rVV10": 0.85, "optB88-vdW": 0.79, "RPBE": 0.76}}, {"step": "H2* → H2(g)", "rev-vdW-DF2": [0.26, 0.26, 11.8, 12.2, 12.4], "r²SCAN+rVV10": [0.35, 0.35, 10.9, 11.4, 11.7], "optB88-vdW": [0.2, 0.2, 12.5, 12.7, 12.9], "RPBE": [0.0, 0.0, 13.0, 13.1, 13.1], "log10_prefactor": 14.4}]}]}, "competing_reactions": {"fastest_steps_of_each_reactant_and_ligand": {"Ni(dmap)2*": [{"step": "Ni(dmap)2* → Ni(CH3N(CH3)CH2C(CH3)O)(dmap)* + H*", "rev-vdW-DF2": [-0.42, 0.79, 7.4, 8.6, 9.5], "r²SCAN+rVV10": [-0.34, 1.04, 4.7, 6.4, 7.7], "optB88-vdW": [-0.31, 0.86, 6.6, 8.0, 9.0], "RPBE": [0.09, 0.63, 9.1, 10.0, 10.7], "bonds_at_the_saddle": "C–H 1.68 Å", "log10_prefactor": 15.6}, {"step": "Ni(dmap)2* → Ni(CH3N(CH2)CH2CH(CH3)O)(dmap)* + H*", "rev-vdW-DF2": [-0.37, 0.81, 5.6, 6.8, 7.7], "r²SCAN+rVV10": [-0.42, 0.89, 4.8, 6.2, 7.2], "optB88-vdW": [-0.21, 0.92, 4.5, 5.9, 6.9], "RPBE": [0.2, 1.14, 2.1, 4.0, 5.3], "bonds_at_the_saddle": "C–H 1.53 Å", "log10_prefactor": 14.0}, {"step": "Ni(dmap)2* + H* → Ni(dmap)* + Hdmap*", "note": "Its top is the highest of several saddles.", "rev-vdW-DF2": [0.39, 0.95, 4.1, 5.8, 7.0], "r²SCAN+rVV10": [0.66, 1.14, 2.0, 4.1, 5.5], "optB88-vdW": [0.41, 0.99, 3.7, 5.4, 6.7], "RPBE": [-0.14, 1.03, 3.2, 5.0, 6.3], "bonds_at_the_saddle": "Ni–O 1.96 Å, O–H 1.44 Å", "log10_prefactor": 14.1}, {"step": "Ni(dmap)2* → Ni(dmap)2(g)", "rev-vdW-DF2": [2.28, 2.28, -6.0, -1.9, 1.1], "r²SCAN+rVV10": [2.98, 2.98, -13.4, -7.9, -4.1], "optB88-vdW": [2.53, 2.53, -8.7, -4.0, -0.8], "RPBE": [-0.22, 0.0, 13.0, 13.1, 13.1], "log10_prefactor": 18.2}], "BH3*": [{"step": "BH3* → BH2* + H*", "values": "as above"}, {"step": "BH3* → BH3(g)", "rev-vdW-DF2": [2.28, 2.28, -7.4, -3.2, -0.3], "r²SCAN+rVV10": [2.55, 2.55, -10.3, -5.6, -2.3], "optB88-vdW": [2.11, 2.11, -5.6, -1.7, 1.0], "RPBE": [1.65, 1.65, -0.7, 2.3, 4.4], "log10_prefactor": 16.8}], "dmap*": [{"step": "dmap* → CH3N(CH3)CH2C(CH3)O* + H*", "rev-vdW-DF2": [0.16, 0.87, 5.5, 6.9, 7.9], "r²SCAN+rVV10": [0.29, 1.0, 4.2, 5.8, 7.0], "optB88-vdW": [0.25, 0.97, 4.5, 6.1, 7.2], "RPBE": [0.39, 1.01, 4.1, 5.7, 6.8], "bonds_at_the_saddle": "C–H 1.50 Å", "log10_prefactor": 14.6}, {"step": "dmap* → CH3N(CH2)CH2CH(CH3)O* + H*", "rev-vdW-DF2": [0.04, 0.88, 5.1, 6.4, 7.4], "r²SCAN+rVV10": [0.11, 0.9, 4.9, 6.3, 7.3], "optB88-vdW": [0.13, 0.99, 3.9, 5.5, 6.6], "RPBE": [0.28, 1.08, 2.9, 4.6, 5.9], "bonds_at_the_saddle": "C–H 1.53 Å", "log10_prefactor": 14.2}]}, "the_precursor_alone": {"about": "One dose and purge of the precursor on the clean face at 400 °C, in rev-vdW-DF2's simulation.", "gases_given_off_less_taken_up_per_nm2": {"CH3N(CH3)CH2C(CH3)O(g)": 92, "H2(g)": 63, "Ni(dmap)2(g)": -48, "HCN(g)": 3.1, "CO(g)": 2.8, "CO2(g)": 0.14, "C2H2(g)": 0.03}, "left_on_each_nm2": {"C2*": 4.7, "C*": 0.093}, "one_of_its_routes": "Ni(dmap)2(g) → Ni(s) + 2 CH3N(CH3)CH2C(CH3)O(g) + H2(g)", "steps": [{"step": "Ni(dmap)2(g) → Ni(dmap)2*", "values": "as above"}, {"step": "Ni(dmap)2* → Ni(CH3N(CH3)CH2C(CH3)O)(dmap)* + H*", "values": "as above"}, {"step": "Ni(CH3N(CH3)CH2C(CH3)O)(dmap)* → Ni(dmap)* + CH3N(CH3)CH2C(CH3)O*", "note": "Its lowest proposed path had no saddle. Any further barrier is the height of a pose on that path over the lowest one.", "rev-vdW-DF2": [0.13, 0.61, 7.5, 8.7, 9.6], "r²SCAN+rVV10": [0.05, 0.53, 8.3, 9.4, 10.2], "optB88-vdW": [0.16, 0.57, 7.9, 9.0, 9.9], "RPBE": [-0.26, 0.49, 8.8, 9.8, 10.5], "log10_prefactor": 14.1}, {"step": "Ni(dmap)* → Ni(CH3N(CH3)CH2C(CH3)O)* + H*", "rev-vdW-DF2": [0.11, 0.9, 5.8, 7.2, 8.2], "r²SCAN+rVV10": [0.34, 1.04, 4.4, 6.0, 7.2], "optB88-vdW": [0.17, 0.95, 5.3, 6.8, 7.8], "RPBE": [0.05, 0.99, 4.9, 6.4, 7.5], "bonds_at_the_saddle": "C–H 1.62 Å", "log10_prefactor": 15.1}, {"step": "Ni(CH3N(CH3)CH2C(CH3)O)* → Ni* + CH3N(CH3)CH2C(CH3)O*", "rev-vdW-DF2": [0.37, 0.68, 3.7, 4.9, 5.8], "r²SCAN+rVV10": [0.16, 0.35, 7.2, 7.8, 8.2], "optB88-vdW": [0.4, 0.71, 3.4, 4.7, 5.6], "RPBE": [1.12, 1.53, -5.4, -2.6, -0.6], "bonds_at_the_saddle": "Ni–O 2.56 Å", "log10_prefactor": 10.9}, {"step": "CH3N(CH3)CH2C(CH3)O* → CH3N(CH3)CH2C(CH3)O(g)", "times": "2", "rev-vdW-DF2": [1.6, 1.6, 3.7, 6.5, 8.5], "r²SCAN+rVV10": [2.11, 2.11, -1.7, 2.1, 4.8], "optB88-vdW": [1.68, 1.68, 2.9, 5.9, 7.9], "RPBE": [-0.38, 0.0, 13.0, 13.1, 13.1], "log10_prefactor": 20.6}, {"step": "2 H* → H2*, with no saddle by assumption", "values": "as above"}, {"step": "H2* → H2(g)", "values": "as above"}, {"step": "Ni* → Ni(s)", "values": "as above"}]}, "by_thermodynamics": {"about": "Each reactant's most favourable overall reaction by itself or with the film, whatever its rate, among the calculated solids and this network's gases, by rev-vdW-DF2's free energy at 300 °C.", "Ni(dmap)2": {"reaction": "Ni(dmap)2(g) → Ni(s) + 3 C(s) + CO2(g) + N2(g) + 6 CH4(g)", "electronic energy, and free energy at 200, 300 and 400 °C with each gas at 1 bar, in eV": {"rev-vdW-DF2": [-3.19, -8.85, -9.89, -10.92], "r²SCAN+rVV10": [-3.03, -8.68, -9.73, -10.75], "optB88-vdW": [-3.25, -8.9, -9.94, -10.97], "RPBE": [-5.11, -10.76, -11.8, -12.83]}, "agreement": "The functionals agree on the sign at 300 °C, where they differ by up to 2.07 eV, or 20% of its mean size."}, "B2H6": {"reaction": "6 Ni(s) + B2H6(g) → 2 Ni3B(s) + 3 H2(g)", "electronic energy, and free energy at 200, 300 and 400 °C with each gas at 1 bar, in eV": {"rev-vdW-DF2": [-2.21, -3.62, -3.83, -4.06], "r²SCAN+rVV10": [-1.87, -3.27, -3.49, -3.72], "optB88-vdW": [-1.85, -3.25, -3.47, -3.7], "RPBE": [-1.72, -3.13, -3.34, -3.57]}, "agreement": "The functionals agree on the sign at 300 °C, where they differ by up to 0.49 eV, or 14% of its mean size."}}, "decomposition_in_the_gas": {"method": "Single points in Gaussian bases in our DFT code, on PBE0-D3(BJ) structures, for the single steps that a search with the learned potential OrbMol-v2 found likeliest. Saddles have transition-state theory's rates, and bonds that break without one a ceiling, from rejoining at every collision. The rates are for 10 Pa of the vapour in 100 Pa of N2, and are forward ones alone, so less is lost where the products rejoin. Surfaces, chains and routes of several steps aren't counted, and can be far faster. Against 5 measured rates of silanes' and aluminium alkyls' eliminations at high pressure, the rates were off by a mean factor of 18.1 in ωB97M-V, 19.8 in PBE0-D3(BJ) and 86.0 in r²SCAN-D4. As free-energy barriers, in ωB97M-V, 8 differences between them of over 0.2 eV (0.68 on average) were 29% off, and 100% had the right sign. So ωB97M-V missed our pass mark (tenfold, with differences under 50% off and 85% right in sign). No transition metal's rate was checked, nor the slowing at low pressure. These rates aren't in the simulation.", "Ni(dmap)2": {"fastest_at_400_°C": "Ni(dmap)2 → NiH(dmap) + CH3N(CH3)CH2C(CH3)O", "doubts": ["Some of these results are doubtful; see the notes after them."], "log10 of the calculated channels' forward rate per second at 200, 300 and 400 °C": {"ωB97M-V": [-4.7, -1.4, 0.9], "PBE0-D3(BJ)": [-3.3, -0.3, 1.9], "r²SCAN-D4": [-3.3, 0.2, 2.5], "ωB97M(2)": [-8.7, -3.2, 0.1], "CCSD(T)": [-6.8, -1.6, 0.8]}, "notes_on_the_results": {"doubts": ["The total lacks Ni(dmap)2 → Ni(dmap)(CH3) + CH3N(CH3)CH2CHO, which has no rate but may be faster.", "The fastest channel, Ni(dmap)2 → NiH(dmap) + CH3N(CH3)CH2C(CH3)O, needs a change of spin, so its real rate may be lower by many powers of ten.", "ωB97M-V's energy of Ni(dmap)2 → NiH(dmap) + CH3N(CH3)CH2C(CH3)O is 44 kJ/mol below CCSD(T)'s 293 (both electronic), so the main value is unsure.", "The energy of Ni(dmap)2 → NiH(dmap) + CH3N(CH3)CH2C(CH3)O by ωB97M(2) lies 49 kJ/mol outside the other functionals' 243 to 262 (all electronic). Either side may be wrong."]}}, "B2H6": {"fastest_at_400_°C": "BH3 → BH + H2", "doubts": ["These are the rates of the route through single BH3 alone, and neither the vapour's rate nor a ceiling on it: at 300 °C it's mostly oligomers, which may decompose far faster by themselves.", "The splitting of B2H6 isn't counted as decomposition. In ωB97M-V, under 0.1% of the formula units in 10 Pa are single BH3 at 100 °C, and 12.3% at 400 °C. The total lacks their reactions with each other, and the oligomers' own channels."], "log10 of the calculated channels' forward rate per second at 200, 300 and 400 °C": {"ωB97M-V": [-31.9, -23.5, -17.6], "PBE0-D3(BJ)": [-34.6, -25.7, -19.4], "r²SCAN-D4": [-33.9, -25.1, -19.0], "ωB97M(2)": [-32.9, -24.3, -18.2], "CCSD(T)": [-30.6, -22.4, -16.6]}}}}, "simulated_growth": {"about": "Simulated every 25 °C. Growth is the metal's atoms a nm² in the last cycle, and counts from 0.15. It's unlimited, as in chemical vapour deposition, if it's over 30 or if a dose of the precursor by itself still deposits over a quarter as much after 200 to 1,900 s of it, on the shared steps, which lack any traps or routes that this cycle's add. That deposit may then still be changing, by tenfold or more. What one reactant deposits otherwise is named at about that share, and etching is a net loss of the metal. Such rates assume an endless supply of gas. Self-limited growth needn't be saturated, since the cycle may clear the residues that stop a reactant by itself. A window is where growth is self-limited, the metal's share of the deposit is within 9 at.% of the film's, the precursor doesn't go on depositing with its residues, and no foreign solid is named. One is named only if it's favoured at the end of every dose (in unlimited growth, of the precursor's), among the elements and the incomplete set of compounds, nearly all binary, that were calculated. The face also has to hold over one atom a nm² of each of its foreign elements, even if only in whole ligands, so a solid may be favoured within a window too. Of several, the one that gains most for each of its atoms is named, though another may be more stable. All four functionals put every checked deposition from a halide, a carbonyl or RuO4 too far uphill, by about half of its enthalpy's mean size, so a lack of growth, or etching, may be false even where they agree.", "doubt": "With no Hubbard U, rev-vdW-DF2 forms NiO from its elements with a static energy of -1.50 eV, 40% less in size than r²SCAN+rVV10's -2.51, so it may miss an oxide. The precursor's carbon has no sink in the model's main runs, so any that stays shuts the face, and limits the growth by assumption. A lack of deposition by the precursor alone, or a window's upper end, is therefore no sign that it's stable. In the other limit, if its carbon can also become graphite with no barrier, which may be too easy, the precursor alone first goes on depositing at 150 °C in rev-vdW-DF2. Only bare C atoms and chains become graphite, so any other fragments can jam the face, and delay that by over 100 K. Near or below the simulated amounts of B*, DFT's layers rebuild the face or react, so their saturation is unsure, and a real face may go on reacting.", "rev-vdW-DF2": {"outcomes": {"50 to 100 °C": "no growth of Ni, with solid B2O3 favoured", "125 to 150 °C": "no growth of Ni, with solid B6O favoured", "175 °C": "no growth of Ni, with solid B6O favoured; the precursor by itself deposits more if its residues can form Ni3C (which is unstable to its elements at 300 °C, and so stands for an impure film)", "200 to 400 °C": "no growth of Ni, with solid B favoured; the precursor by itself deposits more if its residues can form Ni3C (which is unstable to its elements at 300 °C, and so stands for an impure film)", "425 to 650 °C": "unlimited growth, with solid B favoured; the precursor by itself deposits more if its residues can form Ni3C (which is unstable to its elements at 300 °C, and so stands for an impure film)"}, "°C": [100, 150, 200, 250, 300, 350, 400], "Ni in a cycle": [0, 0, 0.06, 0.0079, 0.017, 0.047, 0.11], "Ni from the precursor alone, with no sink for its carbon": [0, 0, 0, 0.0098, 0.024, 0.048, 0.12], "the same if its residues can form solids": [0, 0, 0.37, 0.51, 0.67, 0.75, 0.88], "Ni from the precursor alone, if its residues can form solids, and its carbon graphite, with no barrier": [0, 0.19, 0.34, 0.46, 0.6, 0.7, 0.84], "still_changing_in_the_last_cycle": "200 to 250 °C", "earlier_cycles_that_did_grow_where_the_last_doesn't,_if_ten_or_more": {"225 °C": 41, "250 °C": 40, "275 °C": 26, "300 °C": 13}, "C left in broken ligands by its first dose": [11, 11, 11, 9.6, 7.8, 8.6, 9.5], "at_400_°C_where_the_cycles_give_no_growth": {"left_on_each_nm2": {"B*": 24, "C2*": 4.7, "C*": 0.093}, "most_limiting_step": "Ni(dmap)2* → Ni(CH3N(CH3)CH2C(CH3)O)(dmap)* + H*, in the dose and purge of Ni(dmap)2. Its barrier on the bare face is 0.79 eV. Made ten times faster both ways, it raises the growth a few cycles later from 0.11 to 1.9, the most of 10 tried that pile up no residue. Over the last 20 of 200 more cycles the mean growth is 1.9 with that haste, and 0.11 without."}}, "r²SCAN+rVV10": {"outcomes": {"50 to 125 °C": "no growth of Ni, with solid B2O3 favoured", "150 °C": "no growth of Ni, with solid BN favoured", "175 to 650 °C": "no growth of Ni, with solid B favoured"}, "°C": [100, 150, 200, 250, 300, 350, 400], "Ni in a cycle": [0, 0, 0, 0, 0, 0, 0], "Ni from the precursor alone, with no sink for its carbon": [0, 0, 0, 0, 0, 0, 0], "Ni from the precursor alone, if its residues can form solids, and its carbon graphite, with no barrier": [0.021, 0.028, 1.9, 11, 120, 1100, 7400], "C left in broken ligands by its first dose": [11, 12, 11, 9.3, 9.0, 9.1, 9.5], "at_400_°C_where_the_cycles_give_no_growth": {"left_on_each_nm2": {"B*": 25, "C2*": 4.7, "C*": 0.058}, "most_limiting_step": "C2H2* → C2H2(g), in the dose and purge of Ni(dmap)2. Its barrier on the bare face is 2.99 eV. Made ten times faster both ways, it raises the growth a few cycles later from 0.00092 to 0.012, the most of 27 tried that pile up no residue. Over the last 20 of 200 more cycles the mean growth is 0.019 with that haste, and 0.00062 without."}}, "optB88-vdW": {"outcomes": {"50 to 125 °C": "no growth of Ni, with solid B2O3 favoured", "150 °C": "no growth of Ni, with solid B6O favoured", "175 °C": "no growth of Ni, with solid B6O favoured; the precursor by itself deposits more if its residues can form Ni3C (which is unstable to its elements at 300 °C, and so stands for an impure film)", "200 °C": "self-limited growth, with solid B favoured; the precursor by itself deposits more if its residues can form Ni3C (which is unstable to its elements at 300 °C, and so stands for an impure film)", "225 to 325 °C": "unlimited growth, with solid B favoured; the precursor by itself deposits more if its residues can form Ni3C (which is unstable to its elements at 300 °C, and so stands for an impure film)", "350 to 650 °C": "unlimited growth, with solid B favoured"}, "°C": [100, 150, 200, 250, 300, 350, 400], "Ni in a cycle": [0.0065, 0, 0.18, 0.21, 0.35, 2.8, 11], "Ni from the precursor alone, with no sink for its carbon": [0.024, 0, 0.021, 0.27, 0.66, 3.6, 12], "the same if its residues can form solids": [0.024, 0, 0.84, 2.0, 3.5, 4.1, 4.4], "Ni from the precursor alone, if its residues can form solids, and its carbon graphite, with no barrier": [0.024, 0.25, 0.8, 1.8, 2.9, 3.6, 4.0], "still_changing_in_the_last_cycle": "100, 175 and 225 °C", "C left in broken ligands by its first dose": [11, 11, 11, 10, 7.4, 8.9, 9.4], "at_175_°C_where_the_cycles_give_no_growth": {"left_on_each_nm2": {"B*": 24, "CH3N(C)CHC*": 1.7, "O*": 1.5, "CHC*": 1.5}, "most_limiting_step": "Ni(dmap)2* → Ni(CH3N(CH3)CH2C(CH3)O)(dmap)* + H*, in the dose and purge of Ni(dmap)2. Its barrier on the bare face is 0.86 eV. Made ten times faster both ways, it raises the growth a few cycles later from 0.03 to 0.34, the most of 14 tried that pile up no residue. Over the last 20 of 200 more cycles the mean growth is 0.21 with that haste, and 0.049 without."}}, "RPBE": {"outcomes": {"50 to 650 °C": "no growth of Ni, with solid B favoured"}, "°C": [100, 150, 200, 250, 300, 350, 400], "Ni in a cycle": [0, 0, 0, 0, 0, 0, 0], "Ni from the precursor alone, with no sink for its carbon": [0, 0, 0, 0, 0, 0, 0], "Ni from the precursor alone, if its residues can form solids, and its carbon graphite, with no barrier": [0, 0, 0, 0, 0, 0, 0], "C left in broken ligands by its first dose": [0, 0, 0, 0, 0, 0, 0], "at_400_°C_where_the_cycles_give_no_growth": {"left_on_each_nm2": {"B*": 24}, "most_limiting_step": "Ni(dmap)2* → Ni(CH3N(CH3)CH2C(CH3)O)(dmap)* + H*, in the dose and purge of Ni(dmap)2. Its barrier on the bare face is 0.63 eV. Made ten times faster both ways, it raises the growth a few cycles later from 0.0001 to 0.00099, the most of 9 tried that pile up no residue. Over the last 20 of 200 more cycles the mean growth is 0.00099 with that haste, and 0.0001 without."}}, "rev-vdW-DF2, if every adsorbate crowds every other": {"50 to 150 °C": "no growth of Ni, with solid B2O3 favoured", "175 °C": "no growth of Ni, with solid C favoured", "200 to 250 °C": "no growth of Ni, with solid C favoured; the precursor by itself deposits more if its residues can form Ni3C (which is unstable to its elements at 300 °C, and so stands for an impure film)", "275 °C": "no growth of Ni, with solid B13C2 favoured; the precursor by itself deposits more if its residues can form Ni3C (which is unstable to its elements at 300 °C, and so stands for an impure film)", "300 to 650 °C": "no growth of Ni, with solid B favoured; the precursor by itself deposits more if its residues can form Ni3C (which is unstable to its elements at 300 °C, and so stands for an impure film)"}}, "one_simulated_cycle": {"about": "Cycle 17 of rev-vdW-DF2's simulation at 400 °C, on each nm². Only the largest amounts are given.", "doses": [{"dose": "Ni(dmap)2", "gases_given_off_less_taken_up": {"CH3N(CH3)CH2C(CH3)O(g)": 0.23, "Ni(dmap)2(g)": -0.11, "H2(g)": 0.065, "BH3(g)": 0.039}, "left_after_its_purge": {"B*": 24, "C2*": 4.7, "C*": 0.093}}, {"dose": "B2H6", "gases_given_off_less_taken_up": {"H2(g)": 0.058, "BH3(g)": -0.039}, "left_after_its_purge": {"B*": 24, "C2*": 4.7, "C*": 0.093}}]}, "simulated_window_up_to_400_°C": {"rev-vdW-DF2": "none", "r²SCAN+rVV10": "none", "optB88-vdW": "none", "RPBE": "none", "agreement": "No functional has one.", "rev-vdW-DF2, if every adsorbate crowds every other": "none", "self-limited growth, without the window's other conditions": {"rev-vdW-DF2": "none", "r²SCAN+rVV10": "none", "optB88-vdW": "200 °C", "RPBE": "none"}}}